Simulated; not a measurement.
{"formula": "Hf6FeTe2", "space_group": "P-62m", "property": "relaxed structure and formation energy", "method": {"name": "r²SCAN", "program": "dft", "known_error": "On magnetic metals in our tests, it missed measured formation enthalpies by 0.08 eV per atom and volumes by 2% on average. Its competing phases and elements may have used any of our builds. Put on one zero, their energies agreed within 0.13 meV per atom in nine of ten, but about one magnetic run in fifty ended in another state."}, "notes": ["A learned potential took the relaxation's first steps, and DFT finished it. No distortion of lower symmetry was looked for, except any that an order of spins or orbitals brings, so the crystal may be unstable against one.", "The values with spin–orbit coupling rest on a further run, with no atom moved and the spins started along c. All the others leave it out.", "The hull is built from a list of measured and predicted phases of these elements, in the same method. Most of those were relaxed by a learned potential and then loosely by DFT, which in a few left the potential's cell as it was.", "In our tests the cohesive energies of 22 transition metals missed by 0.4 eV per atom on average, and a compound carries its elements' errors in proportion.", "The states at the Fermi level are averaged over about 0.1 eV.", "A label such as Hf1 counts that element's sites, in the structure's order.", "Our list of phases has no other structure of this formula, so none was compared.", "r²SCAN can give a metal moments that are too large, or that the real one lacks, and can choose the wrong order."], "caution": "Some of these results are doubtful; see the notes after them.", "values": {"formation_energy_eV_per_atom": -0.402, "energy_above_hull_meV_per_atom": 28, "cohesive_energy_eV_per_atom": 5.67, "band_gap_eV": 0.0, "states_at_fermi_level_per_eV_per_atom": 0.5, "unenhanced_sommerfeld_coefficient_mJ_per_K2_per_mol_of_atoms": 1.18, "density_g_per_cm3": 12.51, "volume_Å3_per_atom": 20.38, "magnetic_order": "ferromagnetic", "kind_of_order_is_decided_in_this_method": false, "net_moment_μB_per_formula_unit": 0.6, "formation_energy_with_spin_orbit_eV_per_atom": -0.401, "band_gap_with_spin_orbit_eV": 0.0, "states_at_fermi_level_with_spin_orbit_per_eV_per_atom": 0.51, "dimensions_of_bonding": 3, "is_polar": false, "nearest_neighbours_Å": {"Hf–Fe": 2.57, "Hf–Te": 2.95}, "neighbours": {"Hf1": "4 Te at 2.95 Å, 1 Fe at 3.09 Å and 8 Hf (4 at 3.22, 2 at 3.30 and 2 at 3.54 Å)", "Hf2": "2 Fe at 2.57 Å (87° apart), 2 Te at 3.00 Å and 10 Hf at 3.22 to 3.54 Å", "Fe": "9 Hf (6 at 2.57 and 3 at 3.09 Å)", "Te": "9 Hf (6 at 2.95 and 3 at 3.00 Å)"}, "shortest_distances_of_other_pairs_Å": {"Fe–Fe": 3.54}, "lowest_mixture_of_other_formulas": [{"formula": "Hf3Te2", "space_group": "I4/mmm", "share_of_atoms": 0.556, "formation_energy_eV_per_atom": -0.698, "structure_is_from": "the Materials Project"}, {"formula": "Hf", "share_of_atoms": 0.278}, {"formula": "HfFe2", "space_group": "Fd-3m", "share_of_atoms": 0.167, "formation_energy_eV_per_atom": -0.256, "structure_is_from": "the Materials Project"}], "energy_above_that_mixture_meV_per_atom": 28}, "structure": {"cell": {"a": 7.737, "c": 3.539}, "sites": [["Hf", "3f", 0.3993, 0, 0], ["Hf", "3g", 0.7589, 0, 0.5], ["Fe", "1a", 0, 0, 0], ["Te", "2d", "1/3", "2/3", 0.5]], "relaxed_in": "r²SCAN", "before_relaxation": {"source": "a calculated one from the Alexandria database", "space_group": "P-62m", "cell": {"a": 7.765, "c": 3.548}, "sites": [["Hf", "3f", 0.3963, 0, 0], ["Hf", "3g", 0.7612, 0, 0.5], ["Fe", "1a", 0, 0, 0], ["Te", "2d", "1/3", "2/3", 0.5]]}}, "notes_on_the_results": {"notes": ["Through its 4 Te, Hf1 shares edges with 8 Hf, and corners with 16 Hf (Hf–Te–Hf 66 to 143°). Through its 2 Te, Hf2 shares edges with 2 Hf, and corners with 12 Hf (Hf–Te–Hf 66 to 143°). That count leaves out Fe.", "The formation energy is relative to hcp Hf, ferromagnetic bcc Fe and trigonal Te.", "The relaxed crystal is itself among the listed phases, one built by analogy with a form of Zr₆FeTe₂.", "The magnetic order is undecided, since the lowest states are too close to rank with confidence."]}, "run_times": {"relaxation_and_ground_state": ["The learned potential PET-OMat, first guess at the structure, which DFT may not use (9 atoms): 9 s on 4 vCPUs (AMD EPYC).", "r²SCAN single point, 10 runs: from 34 s (9 atoms, 250 k-points, light settings) to 3.1 min (18 atoms, 5×5×5 k-mesh, spin-polarised, light settings) on 4 vCPUs (Intel Xeon), summing to 17 min.", "r²SCAN single point, 12 runs (spin-polarised): from 13 s (18 atoms, 5×5×5 k-mesh, light settings) to 3.9 min (36 atoms, 144 k-points, light settings) on 16 vCPUs, summing to 15 min.", "r²SCAN relaxation, 8 runs (spin-polarised): from 19 s (9 atoms, 275 k-points, 6 steps) to 3.2 min (18 atoms, 245 k-points, 5 steps) on 16 vCPUs (AMD EPYC), summing to 15 min.", "r²SCAN single point with band energies (9 atoms, 768 k-points, bands at 140 k-points, spin-polarised): 50 s on 16 vCPUs (AMD EPYC).", "r²SCAN single point with density of states (9 atoms, 128 k-points, 1,024-point k-mesh for the density of states, spin-polarised): 17 s on 16 vCPUs (AMD EPYC).", "r²SCAN+SOC single point with density of states (9 atoms, 128 k-points, 1,024-point k-mesh for the density of states): 68 s on 16 vCPUs (Intel Xeon).", "Together these used 9.9 vCPU-hours."]}}